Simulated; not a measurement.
{"material": "amorphous Zr₆₀Ba₄₀ oxide", "nominal_atomic_percent": {"Ba": 15.38, "O": 61.54, "Zr": 23.08}, "how_its_cells_were_made": "The learned potential PET-MAD-S 1.6 cooled 6 melts of about 100 atoms (starting temperature 4200 to 4400 K) at 91 to 97 K/ps, with its pressure corrected to DFT's, to 45% of their starting temperature, and then to 300 K in a few ps. VASP, in r²SCAN+rVV10 without spin, then relaxed each glass's atoms and volume at 0 K. Springs kept the hot anions from pairing. So fast a quench leaves more disorder than a real glass has, and the composition may really crystallise or unmix.", "cell": "Number 4 of 6. One cell's values scatter about the glass's.", "atoms_in_the_cell": {"Ba": 15, "O": 61, "Zr": 23}, "structure": {"method": "A learned potential's quench, last relaxed in r²SCAN+rVV10 by our DFT code.", "cubic_cell_side_angstrom": 11.769, "positions_angstrom": {"Ba": [[4.27, 1.49, 7.33], [5.0, 4.11, 10.11], [10.27, 10.46, 11.17], [4.22, 10.2, 2.98], [5.14, 5.12, 3.05], [1.65, 9.67, 6.97], [7.9, 1.58, 9.19], [6.77, 1.38, 4.22], [10.75, 1.33, 4.64], [9.32, 4.88, 3.61], [5.43, 8.35, 0.01], [1.81, 4.72, 5.67], [1.74, 4.43, 0.96], [8.48, 9.55, 3.02], [0.55, 1.55, 8.4]], "O": [[2.88, 6.11, 7.75], [1.81, 9.71, 11.37], [4.26, 3.77, 0.88], [9.2, 10.96, 8.5], [6.89, 5.71, 4.93], [1.49, 7.62, 4.94], [8.52, 3.49, 6.04], [6.48, 10.37, 1.75], [8.74, 7.26, 1.28], [6.21, 8.21, 9.03], [5.48, 3.34, 5.35], [7.55, 4.44, 1.73], [9.04, 2.32, 2.94], [8.89, 8.25, 9.25], [1.46, 11.55, 4.03], [4.03, 7.51, 2.35], [6.26, 3.11, 8.1], [10.74, 9.21, 1.64], [4.32, 11.31, 0.26], [1.87, 9.27, 2.58], [9.96, 3.07, 8.79], [11.28, 0.04, 1.9], [10.78, 8.39, 7.02], [11.42, 5.42, 8.52], [6.65, 6.14, 10.85], [1.27, 7.03, 0.96], [9.15, 7.51, 4.51], [4.1, 1.3, 2.88], [8.42, 0.64, 0.03], [2.53, 5.29, 3.32], [5.57, 1.61, 10.96], [10.36, 5.28, 0.58], [7.8, 9.11, 6.87], [10.94, 5.65, 5.73], [5.86, 5.93, 7.86], [2.65, 11.67, 8.95], [5.01, 11.4, 5.25], [11.46, 3.09, 6.38], [0.59, 3.7, 10.43], [6.4, 8.7, 4.72], [11.23, 7.78, 10.9], [0.94, 7.93, 8.9], [2.41, 1.5, 0.39], [11.42, 11.44, 6.77], [0.48, 0.35, 10.89], [2.5, 5.78, 10.61], [3.63, 8.09, 9.94], [10.49, 2.55, 0.31], [4.25, 8.85, 6.88], [0.93, 2.41, 2.65], [11.46, 6.8, 3.08], [6.5, 1.57, 1.64], [8.47, 6.03, 7.28], [7.18, 10.21, 10.78], [2.68, 3.37, 8.52], [9.26, 5.82, 9.99], [6.26, 11.13, 7.9], [2.44, 2.19, 5.57], [10.97, 9.62, 4.58], [8.77, 11.37, 5.24], [8.34, 3.6, 11.12]], "Zr": [[1.69, 4.94, 9.06], [1.72, 7.83, 10.79], [7.65, 7.37, 5.67], [11.24, 7.51, 5.05], [8.35, 2.41, 1.1], [10.39, 4.04, 10.53], [6.66, 4.29, 6.53], [2.35, 1.51, 3.79], [4.34, 7.37, 8.22], [2.14, 7.23, 2.91], [9.83, 10.35, 6.58], [6.51, 11.65, 0.26], [10.88, 7.24, 1.16], [0.26, 10.22, 2.96], [7.52, 9.85, 8.86], [2.52, 11.49, 10.88], [10.11, 4.28, 7.08], [5.81, 9.97, 6.24], [7.56, 6.65, 9.04], [0.29, 1.47, 0.83], [4.42, 1.84, 0.91], [10.75, 7.34, 8.9], [8.23, 5.59, 0.26]]}}, "density": {"method": "The volume that VASP's r²SCAN+rVV10 gave after the learned potential's quench.", "known_error": "It was 4% from the measured density (root mean square) in 45 oxide glasses and dense films.", "g_per_cm3": 5.23}, "thermal_conductivity": {"method": "Calculated by the harmonic theory of Allen and Feldman, in r²SCAN+rVV10 without spin, by our plane-wave PAW DFT code. That relaxed the cell's atoms again at its volume, to 0.003 eV/Å, and found its force constants by perturbation theory, at 500 eV and Γ. They were interpolated to 4×4×4 wavevectors, with the long-ranged forces of the Born charges. A mode's diffusivity sums its couplings to the others by the heat flux, and we gave that sum's delta function a Gaussian's standard deviation of 0.91 meV, which is four spacings of the lower half of the modes. The modes have Bose–Einstein statistics, and the structure is frozen at every temperature. Anharmonicity, the long free paths of sound waves, any electrons' heat and a film's interfaces are left out.", "known_error": "It usually reads low, and it failed its check on films. For about 55 bulk oxide glasses at room temperature, it gave a median 0.8 of the measured value, and 0.65 to 1.1 for eight in ten. About a quarter of those were measured as diffusivities, which we multiplied by our own heat capacities. For 19 oxide and nitride films the median was 0.8 too, but that range was 0.5 to 1.6, and it predicted the changes between one laboratory's films no better than assuming none. In–Zn and In–Ga–Zn oxides read 0.45 to 0.75, and no oxide of Hf or Zr could be checked. Other temperatures are nearly unchecked, and the cold values can be much lower still, as Si₃N₄'s was at 100 K.", "at_300_k_w_per_m_k": 0.597, "along_x_y_and_z_at_300_k_w_per_m_k": [0.603, 0.593, 0.596], "by_temperature_w_per_m_k": {"100 K": 0.336, "150 K": 0.439, "200 K": 0.512, "250 K": 0.562, "300 K": 0.597, "400 K": 0.64, "500 K": 0.663, "600 K": 0.677}}, "dielectric_response": {"method": "Perturbation theory in r²SCAN+rVV10 by our DFT code, on a shifted 2×2×2 mesh, with the ions' part from the harmonic modes at Γ. One soft mode can dominate that part in a cell.", "known_error": "These weren't themselves checked against measurements. In 356 oxide cells both constants were a median 2% above those of a method in VASP, whose static constant erred by about 25% against measured oxides. That one was 1.6 to 1.8 times too high for five of nine films with much La or Zr, and only 0.4 to 0.6 of the four highest measured constants, those of Nb₂O₅, SrTa₂O₆, LaLuO₃ and a bismuth borate.", "electronic_dielectric_constant": 3.84, "static_dielectric_constant": 16.1, "mean_born_charges_e": {"Ba": 2.77, "O": -2.42, "Zr": 4.61}}, "run_times": ["r²SCAN+rVV10 relaxation, perturbation theory with a field and Allen–Feldman sums in our DFT code (99 atoms): 682 s on 16 vCPUs (AMD EPYC)."]}